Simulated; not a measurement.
{"formula": "C20H19N", "space_group": "P-1", "property": "band gap", "method": {"name": "HSE06, without phonons or spin–orbit coupling, but for the values that name the coupling", "program": "dft", "known_error": ""}, "notes": ["HSE06's band edges were sought on its k-mesh, at points where the ground state's bands lie at or near their edges, and where its own levels pointed to a narrower gap. So a place that symmetry doesn't fix is usually taken from those bands, and is only rough.", "Coordinates of k are in the reciprocal axes of the conventional cell."], "structure": {"cell": {"a": 9.211, "b": 9.347, "c": 10.009, "alpha": 68.49, "beta": 82.68, "gamma": 61.7}, "sites": [["C", "2i", 0.0494, -0.003, 0.1798], ["C", "2i", 0.0765, 0.9738, 0.7246], ["C", "2i", 0.0888, 0.2495, 0.6732], ["C", "2i", 0.0984, 0.2126, 0.2075], ["C", "2i", 0.1042, 0.8513, 0.6617], ["C", "2i", 0.1401, 0.0886, 0.1428], ["C", "2i", 0.1708, 0.0721, 0.6938], ["C", "2i", 0.1755, 0.3407, 0.6611], ["C", "2i", 0.1819, 0.3223, 0.1779], ["C", "2i", 0.2074, 0.4106, 0.0376], ["C", "2i", 0.228, 0.8153, 0.5501], ["C", "2i", 0.2314, 0.3434, 0.2929], ["C", "2i", 0.2754, 0.05, 0.0407], ["C", "2i", 0.2793, 0.5187, 0.0132], ["C", "2i", 0.3063, 0.4487, 0.2681], ["C", "2i", 0.33, 0.5373, 0.1282], ["C", "2i", 0.3432, 0.9911, 0.6948], ["C", "2i", 0.3482, 0.257, 0.6686], ["C", "2i", 0.4298, 0.0828, 0.6814], ["C", "2i", 0.4423, 0.3511, 0.6683], ["H", "2i", 0.0449, 0.6837, 0.331], ["H", "2i", 0.0768, 0.9004, 0.1317], ["H", "2i", 0.109, 0.4772, 0.6492], ["H", "2i", 0.1657, 0.3997, 0.9469], ["H", "2i", 0.1945, 0.7596, 0.4883], ["H", "2i", 0.2105, 0.2764, 0.4017], ["H", "2i", 0.2326, 0.9332, 0.4781], ["H", "2i", 0.2304, 0.1345, 0.9299], ["H", "2i", 0.2942, 0.5904, 0.904], ["H", "2i", 0.3247, 0.9169, 0.0443], ["H", "2i", 0.3526, 0.7228, 0.5989], ["H", "2i", 0.3449, 0.4626, 0.3587], ["H", "2i", 0.3766, 0.0676, 0.0654], ["H", "2i", 0.3872, 0.6207, 0.1083], ["H", "2i", 0.4118, 0.8537, 0.7119], ["H", "2i", 0.4034, 0.4059, 0.754], ["H", "2i", 0.4184, 0.4601, 0.5678], ["H", "2i", 0.4249, 0.7349, 0.3162], ["H", "2i", 0.4363, 0.984, 0.3149], ["N", "2i", 0.0178, 0.7629, 0.6957]], "relaxed_in": "r²SCAN+rVV10", "starting_structure": "a measured one from the Crystallography Open Database"}, "values": {"band_gap_eV": 3.99, "gap_type": "indirect, but nearly direct", "valence_top_at": "zone-boundary point k = (0.5, 0.5, 0)", "conduction_bottom_at": "Γ", "least_direct_gap_eV": 4.01, "least_direct_gap_at": "near k = (−0.03, 0.26, 0.23)", "band_gap_with_spin_orbit_eV": 3.99}, "ground_state": {"method": "r²SCAN+rVV10", "program": "dft", "energy_above_hull_meV_per_atom": 132, "band_gap_eV": 3.31, "magnetic_order": "none"}, "notes_on_the_results": {"notes": ["Spin–orbit coupling doesn't change the gap in r²SCAN on this structure, and so is taken not to change HSE06's.", "The remaining notes are on the crystal's structure and ground state.", "Its volume ends 6% smaller than in the measured structure from which it began. The calculation leaves out thermal and zero-point expansion."]}, "run_times": {"this_property": ["HSE06 single point with band energies (80 atoms, 8 k-points, bands at 6 k-points): 51 s on 32 vCPUs (Intel Xeon).", "r²SCAN single point, 2 runs (80 atoms): 10 s (3×3×3 k-mesh) and 30 s (4×4×4 k-mesh) on 16 vCPUs (Intel Xeon).", "r²SCAN single point with band energies, 2 runs (80 atoms, 3×3×3 k-mesh): 24 s (bands at 59 k-points) and 26 s (bands at 96 k-points) on 16 vCPUs (AMD EPYC).", "r²SCAN+SOC single point with band energies (80 atoms, 3×3×3 k-mesh, with a search for the band edges over many further k-points): 51 s on 16 vCPUs (Intel Xeon).", "Together these used 65 vCPU-minutes.", "Of these, the runs added for a study of the band edges with spin–orbit coupling (methods run: r²SCAN, r²SCAN+SOC) used 38 vCPU-minutes.", "A calculation may also rest on runs that weren't added for it."]}}